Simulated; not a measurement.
{"formula": "K3NaZn2F9", "space_group": "P-3m1", "property": "magnetic ground state among collinear orders", "method": {"name": "r²SCAN", "program": "dft", "known_error": "On oxides and halides that come out as metals without a U in our tests, it told rightly whether a magnet has a net moment or is an antiferromagnet in 25 of 44, and gave moments to 32 of 38 that have no magnetic order. Its competing phases and elements may have used any of our builds. Put on one zero, their energies agreed within 0.13 meV per atom in nine of ten, but about one magnetic run in fifty ended in another state."}, "notes": ["The moments are spins alone, and a site's is that within a sphere whose radius is about 0.4 of its atom's shortest bond.", "A label such as F1 counts that element's sites, in the structure's order.", "Without a U, r²SCAN can turn an insulating oxide or halide with moments into a metal.", "r²SCAN can give a metal moments that are too large, or that the real one lacks, and can choose the wrong order."], "caution": "Some of these results are doubtful; see the notes after them.", "structure": {"cell": {"a": 5.758, "c": 7.127}, "sites": [["K", "1a", 0, 0, 0], ["K", "2d", "1/3", "2/3", 0.3465], ["Na", "1b", 0, 0, 0.5], ["Zn", "2d", "1/3", "2/3", 0.8393], ["F", "3e", 0.5, 0, 0], ["F", "6i", 0.1741, 0.8259, 0.6863]], "relaxed_in": "r²SCAN", "starting_structure": "a calculated one from the Alexandria database"}, "values": {"magnetic_order": "ferromagnetic", "kind_of_order_is_decided_in_this_method": false, "net_moment_μB_per_formula_unit": 1.0, "magnetisation_T": 0.057, "site_moments_μB": {"Zn": 0.17, "F1": 0.09, "F2": 0.07}, "spin_polarisation_at_fermi_level_percent": -100, "whole_band_gap_of_the_insulating_spin_eV": 6.46, "list_of_orders": [{"order": "parallel spins", "energy_meV_per_magnetic_atom": 0}, {"order": "spins opposed in all of the Zn–Zn pairs at 5.87 Å", "energy_meV_per_magnetic_atom": 1.5}, {"order": "no moments", "energy_meV_per_magnetic_atom": 44}]}, "ground_state": {"method": "r²SCAN", "program": "dft", "energy_above_hull_meV_per_atom": 3}, "notes_on_the_results": {"notes": ["By their coarse meshes of k-points, the list's energies can be several meV off.", "The polarisation is averaged over about 0.1 eV, and is negative since it favours the minority spin.", "The magnetic order is undecided, since the lowest states are too close to rank with confidence. One of them has opposed spins and no net moment, and the values are for another. The pairs that F bridges at over 140° are Zn–F–Zn at 4.04 Å (180°).", "This is the lowest state found from nine collinear starts. The list's distances and energies, per Zn, are from rougher runs with fewer k-points, on the structure relaxed from parallel spins. With the full k-points, and relaxed only where that promised a gain, the best other state lies 1.7 meV per Zn higher.", "The Zn ions lie on a symmetry axis and, by a rough count from the net moment, may have their d level partly filled, and no run started from a Jahn–Teller distortion that alternates from ion to ion. So r²SCAN could have missed a gap that needs such a distortion, or an order of the orbitals or charges.", "The ground state's Fermi level lies about 0.2 eV below a gap of about 6.0 eV, with 1 hole between them for every 15 atoms. It is a half-metal, with its gap in the majority spin."]}}